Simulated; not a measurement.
{"pair": "Be–Ag", "atomic_numbers": [4, 47], "series": ["Short-range repulsion between Be and another atom", "Short-range repulsion between Ag and another atom"], "about": "The energy of two neutral atoms as they're pushed together, over that of the separate atoms in the same method. It sets how an ion scatters and slows in plasma etching, sputtering and implantation. Each value is that of the lowest electronic state found with the nuclei at rest. A real collision can be too fast to stay in that state, and can eject electrons, and in a solid the neighbours change the last few eV.", "method": "All-electron calculations in PySCF, spin-unrestricted, with scalar relativity (spin-free X2C), Gaussian nuclei, density fitting and no spin–orbit coupling. The basis is Dyall's uncontracted all-electron triple-zeta one, to which we added even-tempered diffuse functions, and d and f functions in its gaps. It has no counterpoise correction. Of the functionals, r²SCAN is the main one, and only ωB97M-V has a term for dispersion.", "search": "At each distance r²SCAN searched the spins and the numbers of filled σ, π, δ and φ orbitals, in the like double-zeta basis, with real orbitals and the symmetry C2v. It moved one electron at a time, tried the neighbouring distances' configurations and orbitals, and tried opposite spins on the two atoms. The other methods ranked up to twelve of its configurations within 2 eV of its lowest, in that basis. Its own lowest few and each of theirs were then run in the triple-zeta basis, where each method gives its lowest. They all start from r²SCAN's orbitals, so they can miss a state that it puts higher or lacks, as where Hartree–Fock would part the two spins further, or slide into another of the same symmetry. No solution's stability was tested, so one may be a saddle point, and too high. For each free atom, up to eight within 2 eV were run in every method. A d-block atom was also run from every high-spin filling of its s and d orbitals, and of their hybrids. Under about 100 eV, Hartree–Fock then made a like search of its own for the pair, and gives the lower of its two results. MP2 and CCSD(T) weren't run on that search's states.", "correlated_methods": "CCSD(T) is unrestricted MP2 in the triple-zeta basis, plus the difference between CCSD(T) and MP2 in the double-zeta one, without its highest empty orbitals. For the pair it's the lowest over the configurations that are lowest in r²SCAN, ωB97M-V or MP2. A run with an amplitude over 0.6 has broken down, and isn't counted, for the pair or for an atom. CCSD(T) also needs the same Hartree–Fock determinant in both bases. So under 100 eV it isn't given where a jump in the difference between their MP2 correlation energies suggests otherwise, as at about 0.2% of points. MP2 and CCSD(T) correlate the outer 33 of the 51 electrons, and are given only at distances where a gap still lies between those and the rest. In MP2 tests of four heavy pairs that freeze shallow shells, that raised the repulsion by up to 4% at 20 to 110 eV, and by up to 16% at a few eV.", "formulas": "ZBL, Kr–C and Molière aren't calculations of this pair. They're the general screened Coulomb formulas that simulators of sputtering and implantation use, with the last two on Firsov's screening length, as in SDTrimSP's manual (Mutzke et al., report IPP 2019-02).", "numerical_checks": "A sample of 89 pairs was searched again, about twice as widely. Atoms with open d shells are the hardest to search, and there is one such atom in 39 of those pairs, and two in 14. Of the sample's 1845 distances, the second search was over 0.05 eV lower at 5 (at worst by 0.08 eV, for Mg–La at 2.2 Å, or 4% of its energy of 2.11 eV), and the first at 4 (at worst by 0.12 eV, for Br–Zr at 2 Å, or 7.1% of its energy of -1.67 eV). At 24 test geometries of 12 pairs, a much finer grid, exact integrals on the same density, and dropping fewer nearly dependent functions each moved r²SCAN's repulsion by at most 0.004 eV, and at most 0.7%.", "lab_check": "This sort of pair hasn't been checked against measurements, which we have only for pairs of noble gases. Pairs of noble gases missed our check against 26 curves of 14 pairs, which were fitted to the scattering of fast beams between 1954 and 1974, and mostly come from one review (Leonas, Sov. Phys. Usp. 15, 266 (1973)). At the middles of those curves, from 0.4 to 78 eV, r²SCAN's closest approach is off by a mean 5.4% (the mark was 5%, the signed mean is +3.7% and the worst 13%), CCSD(T)'s by 5.4% and the ZBL formula's by 9.7%. In its changes between pairs, of a mean 0.61 Å, r²SCAN is off by 21% (the mark was a third), with the right sign in 219 of the 222 over 0.1 Å.", "free_atoms_in_r²SCAN": {"Be": {"spin": 0, "highest_filled_level_eV": -5.75}, "Ag": {"spin": 1, "highest_filled_level_eV": -4.94}}, "energies_eV": [{"distance_Å": 0.125, "r²SCAN": 8637.8, "LDA": 8634.0, "PBE0": 8636.9, "ωB97M-V": 8638.4, "Hartree–Fock": 8638.5, "MP2": 8637.3, "CCSD(T)": 8637.6, "ZBL": 8932.3, "Kr–C": 8781.5, "Molière": 8408.9}, {"distance_Å": 0.15, "r²SCAN": 6267.9, "LDA": 6264.3, "PBE0": 6267.2, "ωB97M-V": 6268.5, "Hartree–Fock": 6268.8, "MP2": 6267.2, "CCSD(T)": 6267.7, "ZBL": 6486.6, "Kr–C": 6364.2, "Molière": 6104.6}, {"distance_Å": 0.2, "r²SCAN": 3708.8, "LDA": 3704.2, "PBE0": 3708.3, "ωB97M-V": 3709.7, "Hartree–Fock": 3711.6, "MP2": 3708.8, "CCSD(T)": 3709.4, "ZBL": 3758.3, "Kr–C": 3695.0, "Molière": 3569.2}, {"distance_Å": 0.25, "r²SCAN": 2385.2, "LDA": 2380.4, "PBE0": 2385.2, "ωB97M-V": 2386.2, "Hartree–Fock": 2390.2, "MP2": 2386.2, "CCSD(T)": 2386.7, "ZBL": 2363.3, "Kr–C": 2339.4, "Molière": 2294.3}, {"distance_Å": 0.3, "r²SCAN": 1580.9, "LDA": 1577.1, "PBE0": 1580.9, "ωB97M-V": 1581.6, "Hartree–Fock": 1584.4, "MP2": 1581.1, "CCSD(T)": 1581.5, "ZBL": 1569.7, "Kr–C": 1566.5, "Molière": 1572.9}, {"distance_Å": 0.35, "r²SCAN": 1077.6, "LDA": 1074.5, "PBE0": 1077.7, "ωB97M-V": 1078.2, "Hartree–Fock": 1079.9, "MP2": 1077.3, "CCSD(T)": 1077.6, "ZBL": 1085.5, "Kr–C": 1091.1, "Molière": 1128.9}, {"distance_Å": 0.4, "r²SCAN": 757.4, "LDA": 754.6, "PBE0": 757.5, "ωB97M-V": 757.9, "Hartree–Fock": 759.1, "MP2": 757.0, "CCSD(T)": 757.2, "ZBL": 774.6, "Kr–C": 782.8, "Molière": 837.7}, {"distance_Å": 0.45, "r²SCAN": 549.0, "LDA": 546.3, "PBE0": 549.0, "ωB97M-V": 549.4, "Hartree–Fock": 550.3, "MP2": 548.6, "CCSD(T)": 548.7, "ZBL": 567.0, "Kr–C": 575.0, "Molière": 637.2}, {"distance_Å": 0.5, "r²SCAN": 409.1, "LDA": 406.4, "PBE0": 409.1, "ωB97M-V": 409.6, "Hartree–Fock": 410.4, "MP2": 408.8, "CCSD(T)": 408.9, "ZBL": 423.9, "Kr–C": 430.5, "Molière": 493.7}, {"distance_Å": 0.6, "r²SCAN": 241.2, "LDA": 238.4, "PBE0": 241.3, "ωB97M-V": 241.7, "Hartree–Fock": 242.9, "MP2": 241.3, "CCSD(T)": 241.4, "ZBL": 249.1, "Kr–C": 252.9, "Molière": 308.4}, {"distance_Å": 0.7, "r²SCAN": 147.1, "LDA": 144.4, "PBE0": 147.2, "ωB97M-V": 147.7, "Hartree–Fock": 149.2, "MP2": 147.3, "CCSD(T)": 147.6, "ZBL": 154.1, "Kr–C": 156.0, "Molière": 199.7}, {"distance_Å": 0.8, "r²SCAN": 88.97, "LDA": 86.92, "PBE0": 89.13, "ωB97M-V": 89.49, "Hartree–Fock": 91.23, "MP2": 89.03, "CCSD(T)": 89.49, "ZBL": 99.02, "Kr–C": 99.97, "Molière": 132.5}, {"distance_Å": 0.9, "r²SCAN": 53.59, "LDA": 52.04, "PBE0": 53.81, "ωB97M-V": 54.11, "Hartree–Fock": 55.4, "MP2": 53.71, "CCSD(T)": 54.06, "ZBL": 65.54, "Kr–C": 65.99, "Molière": 89.42}, {"distance_Å": 1.0, "r²SCAN": 32.68, "LDA": 31.46, "PBE0": 32.98, "ωB97M-V": 33.23, "Hartree–Fock": 34.34, "MP2": 32.82, "CCSD(T)": 33.15, "ZBL": 44.42, "Kr–C": 44.59, "Molière": 61.15}, {"distance_Å": 1.1, "r²SCAN": 20.17, "LDA": 19.16, "PBE0": 20.52, "ωB97M-V": 20.76, "Hartree–Fock": 21.83, "MP2": 20.33, "CCSD(T)": 20.66, "ZBL": 30.7, "Kr–C": 30.69, "Molière": 42.26}, {"distance_Å": 1.2, "r²SCAN": 12.45, "LDA": 11.59, "PBE0": 12.85, "ωB97M-V": 13.1, "Hartree–Fock": 14.19, "MP2": 12.64, "CCSD(T)": 12.98, "ZBL": 21.58, "Kr–C": 21.44, "Molière": 29.45}, {"distance_Å": 1.3, "r²SCAN": 7.542, "LDA": 6.781, "PBE0": 7.974, "ωB97M-V": 8.233, "Hartree–Fock": 9.354, "MP2": 7.728, "CCSD(T)": 8.091, "ZBL": 15.39, "Kr–C": 15.15, "Molière": 20.66}, {"distance_Å": 1.4, "r²SCAN": 4.326, "LDA": 3.644, "PBE0": 4.777, "ωB97M-V": 5.051, "Hartree–Fock": 6.193, "MP2": 4.509, "CCSD(T)": 4.892, "ZBL": 11.13, "Kr–C": 10.81, "Molière": 14.59}, {"distance_Å": 1.5, "r²SCAN": 2.185, "LDA": 1.568, "PBE0": 2.642, "ωB97M-V": 2.929, "Hartree–Fock": 4.067, "MP2": 2.361, "CCSD(T)": 2.761, "ZBL": 8.144, "Kr–C": 7.774, "Molière": 10.35}, {"distance_Å": 1.6, "r²SCAN": 0.752, "LDA": 0.193, "PBE0": 1.204, "ωB97M-V": 1.499, "Hartree–Fock": 2.606, "MP2": 0.922, "CCSD(T)": 1.333, "ZBL": 6.029, "Kr–C": 5.626, "Molière": 7.377}, {"distance_Å": 1.8, "r²SCAN": -0.811, "LDA": -1.268, "PBE0": -0.392, "ωB97M-V": -0.103, "Hartree–Fock": 0.879, "MP2": -0.638, "CCSD(T)": -0.236, "ZBL": 3.408, "Kr–C": 2.99, "Molière": 3.79}, {"distance_Å": 2.0, "r²SCAN": -1.399, "LDA": -1.766, "PBE0": -1.027, "ωB97M-V": -0.758, "Hartree–Fock": 0.052, "MP2": -1.185, "CCSD(T)": -0.836, "ZBL": 1.999, "Kr–C": 1.614, "Molière": 1.972}], "closest_approach": {"about": "The turning point of a head-on collision with that energy in the centre-of-mass frame, by interpolating each method's energies.", "values": [{"energy_eV": 1, "distance_Å": {"r²SCAN": 1.579, "LDA": 1.536, "PBE0": 1.618, "ωB97M-V": 1.646, "Hartree–Fock": 1.782, "MP2": 1.593, "CCSD(T)": 1.63, "ZBL": 2.279, "Kr–C": 2.158, "Molière": 2.211}, "formulas'_errors_in_%_of_r²SCAN's_distance": {"ZBL": 44.3, "Kr–C": 36.7, "Molière": 40.0}, "of_the_methods_but_Hartree–Fock": {"spread_in_%_of_r²SCAN's_distance": 7.0, "against_ZBL": "all stop the atoms closer together"}}, {"energy_eV": 3, "distance_Å": {"r²SCAN": 1.457, "LDA": 1.427, "PBE0": 1.48, "ωB97M-V": 1.496, "Hartree–Fock": 1.57, "MP2": 1.466, "CCSD(T)": 1.487, "ZBL": 1.847, "Kr–C": 1.799, "Molière": 1.871}, "formulas'_errors_in_%_of_r²SCAN's_distance": {"ZBL": 26.7, "Kr–C": 23.5, "Molière": 28.4}, "of_the_methods_but_Hartree–Fock": {"spread_in_%_of_r²SCAN's_distance": 4.7, "against_ZBL": "all stop the atoms closer together"}}, {"energy_eV": 10, "distance_Å": {"r²SCAN": 1.245, "LDA": 1.228, "PBE0": 1.253, "ωB97M-V": 1.258, "Hartree–Fock": 1.284, "MP2": 1.248, "CCSD(T)": 1.256, "ZBL": 1.434, "Kr–C": 1.423, "Molière": 1.51}, "formulas'_errors_in_%_of_r²SCAN's_distance": {"ZBL": 15.2, "Kr–C": 14.4, "Molière": 21.3}, "of_the_methods_but_Hartree–Fock": {"spread_in_%_of_r²SCAN's_distance": 2.4, "against_ZBL": "all stop the atoms closer together"}}, {"energy_eV": 30, "distance_Å": {"r²SCAN": 1.018, "LDA": 1.01, "PBE0": 1.02, "ωB97M-V": 1.022, "Hartree–Fock": 1.029, "MP2": 1.019, "CCSD(T)": 1.021, "ZBL": 1.106, "Kr–C": 1.106, "Molière": 1.195}, "formulas'_errors_in_%_of_r²SCAN's_distance": {"ZBL": 8.7, "Kr–C": 8.7, "Molière": 17.4}, "of_the_methods_but_Hartree–Fock": {"spread_in_%_of_r²SCAN's_distance": 1.2, "against_ZBL": "all stop the atoms closer together"}}, {"energy_eV": 100, "distance_Å": {"r²SCAN": 0.777, "LDA": 0.772, "PBE0": 0.777, "ωB97M-V": 0.778, "Hartree–Fock": 0.781, "MP2": 0.777, "CCSD(T)": 0.778, "ZBL": 0.798, "Kr–C": 0.8, "Molière": 0.871}, "formulas'_errors_in_%_of_r²SCAN's_distance": {"ZBL": 2.7, "Kr–C": 3.0, "Molière": 12.2}, "of_the_methods_but_Hartree–Fock": {"spread_in_%_of_r²SCAN's_distance": 0.7, "against_ZBL": "all stop the atoms closer together"}}, {"energy_eV": 300, "distance_Å": {"r²SCAN": 0.557, "LDA": 0.556, "PBE0": 0.557, "ωB97M-V": 0.558, "Hartree–Fock": 0.558, "MP2": 0.557, "CCSD(T)": 0.557, "ZBL": 0.564, "Kr–C": 0.567, "Molière": 0.606}, "formulas'_errors_in_%_of_r²SCAN's_distance": {"ZBL": 1.1, "Kr–C": 1.7, "Molière": 8.7}, "of_the_methods_but_Hartree–Fock": {"spread_in_%_of_r²SCAN's_distance": 0.4, "against_ZBL": "all stop the atoms closer together"}}, {"energy_eV": 1000, "distance_Å": {"r²SCAN": 0.3603, "LDA": 0.3599, "PBE0": 0.3603, "ωB97M-V": 0.3603, "Hartree–Fock": 0.3606, "MP2": 0.3602, "CCSD(T)": 0.3603, "ZBL": 0.3618, "Kr–C": 0.3627, "Molière": 0.3698}, "formulas'_errors_in_%_of_r²SCAN's_distance": {"ZBL": 0.4, "Kr–C": 0.7, "Molière": 2.6}, "of_the_methods_but_Hartree–Fock": {"spread_in_%_of_r²SCAN's_distance": 0.1, "against_ZBL": "all stop the atoms closer together"}}, {"energy_eV": 3000, "distance_Å": {"r²SCAN": 0.2233, "LDA": 0.2231, "PBE0": 0.2233, "ωB97M-V": 0.2233, "Hartree–Fock": 0.2235, "MP2": 0.2233, "CCSD(T)": 0.2233, "ZBL": 0.2234, "Kr–C": 0.2219, "Molière": 0.2186}, "formulas'_errors_in_%_of_r²SCAN's_distance": {"ZBL": 0.1, "Kr–C": -0.6, "Molière": -2.1}, "of_the_methods_but_Hartree–Fock": {"spread_in_%_of_r²SCAN's_distance": 0.1, "against_ZBL": "all stop the atoms closer together"}}]}, "momentum_transfer_cross_section": {"about": "The classical scattering integral of 1 − cos θ over the impact area, at that energy in the centre-of-mass frame, by our own quadrature. A calculated curve counts only where it's positive, so the pair's attraction is left out. The nuclear stopping is the energy that the moving atom loses to one at rest, integrated over the impact area, and so is that area times half its loss in a head-on collision. It's for the elements' mean masses, and leaves out electronic stopping.", "values": [{"energy_eV": 100, "area_Å²": {"r²SCAN": 2.27, "LDA": 2.24, "PBE0": 2.27, "ωB97M-V": 2.27, "Hartree–Fock": 2.29, "MP2": 2.27, "CCSD(T)": 2.27, "ZBL": 2.47, "Kr–C": 2.49, "Molière": 2.95}, "formulas'_errors_in_%_of_r²SCAN's_area": {"ZBL": 8.9, "Kr–C": 9.5, "Molière": 29.8}, "nuclear_stopping": {"Be on Ag": {"energy_in_the_laboratory_eV": 108, "eV_Å²": {"r²SCAN": 35.0, "ZBL": 38.1}}, "Ag on Be": {"energy_in_the_laboratory_eV": 1297, "eV_Å²": {"r²SCAN": 419.0, "ZBL": 456.0}}}}, {"energy_eV": 300, "area_Å²": {"r²SCAN": 1.26, "LDA": 1.25, "PBE0": 1.26, "ωB97M-V": 1.26, "Hartree–Fock": 1.27, "MP2": 1.26, "CCSD(T)": 1.26, "ZBL": 1.29, "Kr–C": 1.3, "Molière": 1.52}, "formulas'_errors_in_%_of_r²SCAN's_area": {"ZBL": 2.1, "Kr–C": 3.0, "Molière": 20.7}, "nuclear_stopping": {"Be on Ag": {"energy_in_the_laboratory_eV": 325, "eV_Å²": {"r²SCAN": 58.4, "ZBL": 59.6}}, "Ag on Be": {"energy_in_the_laboratory_eV": 3891, "eV_Å²": {"r²SCAN": 699.0, "ZBL": 714.0}}}}, {"energy_eV": 1000, "area_Å²": {"r²SCAN": 0.555, "LDA": 0.553, "PBE0": 0.555, "ωB97M-V": 0.555, "Hartree–Fock": 0.555, "MP2": 0.554, "CCSD(T)": 0.554, "ZBL": 0.563, "Kr–C": 0.568, "Molière": 0.62}, "formulas'_errors_in_%_of_r²SCAN's_area": {"ZBL": 1.4, "Kr–C": 2.4, "Molière": 11.7}, "nuclear_stopping": {"Be on Ag": {"energy_in_the_laboratory_eV": 1084, "eV_Å²": {"r²SCAN": 85.5, "ZBL": 86.8}}, "Ag on Be": {"energy_in_the_laboratory_eV": 12969, "eV_Å²": {"r²SCAN": 1020.0, "ZBL": 1040.0}}}}, {"energy_eV": 3000, "area_Å²": {"r²SCAN": 0.233, "LDA": 0.233, "PBE0": 0.233, "ωB97M-V": 0.233, "Hartree–Fock": 0.234, "MP2": 0.233, "CCSD(T)": 0.233, "ZBL": 0.232, "Kr–C": 0.232, "Molière": 0.233}, "formulas'_errors_in_%_of_r²SCAN's_area": {"ZBL": -0.5, "Kr–C": -0.7, "Molière": -0.1}, "nuclear_stopping": {"Be on Ag": {"energy_in_the_laboratory_eV": 3251, "eV_Å²": {"r²SCAN": 108.0, "ZBL": 107.0}}, "Ag on Be": {"energy_in_the_laboratory_eV": 38907, "eV_Å²": {"r²SCAN": 1290.0, "ZBL": 1290.0}}}}]}, "electronic_states": {"about": "In r²SCAN. The screening is the energy as a share of the bare nuclei's repulsion. The spin is the excess of electrons with one spin over those with the other, or 2S. Where S² is well over S(S + 1), the determinant mixes several spin states, and its spin needn't be the true ground state's. Other methods' spins are given where their lowest configuration's differs. A dipole is positive if the second atom's end is. The next configuration's energy is over the lowest's, and is given only where one that was run lies within 1 eV. It has to differ in its numbers of σ, π, δ or φ electrons, or of doubly filled orbitals.", "values": [{"distance_Å": 0.125, "screening": 0.399, "electrons": "21 σ, 22 π, 8 δ", "spin": 3, "S²": 3.75, "highest_filled_level_eV": -5.37, "dipole_D": 0.37, "next_configuration_eV": 0.74, "starts_tried": 10}, {"distance_Å": 0.15, "screening": 0.347, "electrons": "21 σ, 22 π, 8 δ", "spin": 3, "S²": 3.75, "highest_filled_level_eV": -5.35, "dipole_D": 0.37, "next_configuration_eV": 0.69, "starts_tried": 11}, {"distance_Å": 0.2, "screening": 0.274, "electrons": "21 σ, 22 π, 8 δ", "spin": 3, "S²": 3.75, "highest_filled_level_eV": -5.24, "dipole_D": 0.45, "next_configuration_eV": 0.39, "starts_tried": 10}, {"distance_Å": 0.25, "screening": 0.22, "electrons": "22 σ, 21 π, 8 δ", "spin": 1, "S²": 0.76, "highest_filled_level_eV": -4.01, "dipole_D": -1.0, "starts_tried": 10}, {"distance_Å": 0.3, "screening": 0.175, "electrons": "22 σ, 21 π, 8 δ", "spin": 1, "S²": 0.77, "highest_filled_level_eV": -3.78, "dipole_D": -1.03, "starts_tried": 10}, {"distance_Å": 0.35, "screening": 0.139, "electrons": "22 σ, 21 π, 8 δ", "spin": 1, "S²": 0.76, "highest_filled_level_eV": -3.84, "dipole_D": -1.23, "starts_tried": 10}, {"distance_Å": 0.4, "screening": 0.112, "electrons": "22 σ, 21 π, 8 δ", "spin": 1, "S²": 0.76, "highest_filled_level_eV": -3.94, "dipole_D": -1.42, "starts_tried": 10}, {"distance_Å": 0.45, "screening": 0.0913, "electrons": "22 σ, 21 π, 8 δ", "spin": 1, "S²": 0.76, "highest_filled_level_eV": -4.04, "dipole_D": -1.6, "starts_tried": 10}, {"distance_Å": 0.5, "screening": 0.0756, "electrons": "22 σ, 21 π, 8 δ", "spin": 1, "S²": 0.76, "highest_filled_level_eV": -4.12, "dipole_D": -1.8, "next_configuration_eV": 0.85, "starts_tried": 10}, {"distance_Å": 0.6, "screening": 0.0535, "electrons": "22 σ, 21 π, 8 δ", "spin": 1, "S²": 0.76, "highest_filled_level_eV": -4.2, "dipole_D": -2.61, "spin_in_other_methods": {"Hartree–Fock": 3}, "next_configuration_eV": 0.54, "starts_tried": 10}, {"distance_Å": 0.7, "screening": 0.038, "electrons": "22 σ, 21 π, 8 δ", "spin": 1, "S²": 0.77, "highest_filled_level_eV": -4.11, "dipole_D": -4.04, "spin_in_other_methods": {"Hartree–Fock": 3}, "next_configuration_eV": 0.33, "starts_tried": 12}, {"distance_Å": 0.8, "screening": 0.0263, "electrons": "23 σ, 20 π, 8 δ", "spin": 1, "S²": 0.75, "highest_filled_level_eV": -3.76, "dipole_D": -1.18, "next_configuration_eV": 0.37, "starts_tried": 9}, {"distance_Å": 0.9, "screening": 0.0178, "electrons": "23 σ, 20 π, 8 δ", "spin": 1, "S²": 0.76, "highest_filled_level_eV": -3.77, "dipole_D": -0.25, "next_configuration_eV": 0.62, "starts_tried": 9}, {"distance_Å": 1.0, "screening": 0.0121, "electrons": "23 σ, 20 π, 8 δ", "spin": 1, "S²": 0.76, "highest_filled_level_eV": -3.84, "dipole_D": 0.09, "next_configuration_eV": 0.74, "starts_tried": 7}, {"distance_Å": 1.1, "screening": 0.00819, "electrons": "23 σ, 20 π, 8 δ", "spin": 1, "S²": 0.77, "highest_filled_level_eV": -3.92, "dipole_D": 0.26, "next_configuration_eV": 0.83, "starts_tried": 7}, {"distance_Å": 1.2, "screening": 0.00552, "electrons": "23 σ, 20 π, 8 δ", "spin": 1, "S²": 0.77, "highest_filled_level_eV": -3.99, "dipole_D": 0.36, "next_configuration_eV": 0.9, "starts_tried": 6}, {"distance_Å": 1.3, "screening": 0.00362, "electrons": "23 σ, 20 π, 8 δ", "spin": 1, "S²": 0.77, "highest_filled_level_eV": -4.06, "dipole_D": 0.44, "next_configuration_eV": 0.97, "starts_tried": 6}, {"distance_Å": 1.4, "screening": 0.00224, "electrons": "23 σ, 20 π, 8 δ", "spin": 1, "S²": 0.77, "highest_filled_level_eV": -4.12, "dipole_D": 0.52, "starts_tried": 6}, {"distance_Å": 1.5, "screening": 0.00121, "electrons": "23 σ, 20 π, 8 δ", "spin": 1, "S²": 0.77, "highest_filled_level_eV": -4.17, "dipole_D": 0.58, "starts_tried": 6}, {"distance_Å": 1.6, "screening": 0.000445, "electrons": "23 σ, 20 π, 8 δ", "spin": 1, "S²": 0.77, "highest_filled_level_eV": -4.21, "dipole_D": 0.65, "starts_tried": 6}, {"distance_Å": 1.8, "screening": -0.000539, "electrons": "23 σ, 20 π, 8 δ", "spin": 1, "S²": 0.77, "highest_filled_level_eV": -4.29, "dipole_D": 0.73, "starts_tried": 6}, {"distance_Å": 2.0, "screening": -0.00103, "electrons": "23 σ, 20 π, 8 δ", "spin": 1, "S²": 0.77, "highest_filled_level_eV": -4.35, "dipole_D": 0.74, "starts_tried": 6}]}, "convergence_with_the_basis": [{"distance_Å": 0.2, "r²SCAN_eV": {"double_zeta": 3718.7, "triple_zeta": 3708.8, "quadruple_zeta": 3707.8}, "triple_over_quadruple_in_%": 0.0}, {"distance_Å": 0.6, "r²SCAN_eV": {"double_zeta": 243.5, "triple_zeta": 241.2, "quadruple_zeta": 240.8}, "triple_over_quadruple_in_%": 0.1}, {"distance_Å": 1.0, "r²SCAN_eV": {"double_zeta": 33.24, "triple_zeta": 32.68, "quadruple_zeta": 32.61}, "triple_over_quadruple_in_%": 0.2}, {"distance_Å": 1.5, "r²SCAN_eV": {"double_zeta": 2.309, "triple_zeta": 2.185, "quadruple_zeta": 2.164}, "triple_over_quadruple_in_%": 1.0}], "against_VASP": {"about": "How close VASP's PAW files can come. These are other runs than those above: r²SCAN without spin and with Fermi smearing of 0.3 eV, for the pair and its atoms, so that both codes treat spin and occupations alike. The values are free energies. VASP had its PBE-made files, a cubic box of 11 Å and the stated cutoff. Its error is against PySCF with all electrons, and includes those of its frozen cores, its overlapping spheres, its cutoff and its box, and that of PySCF's basis. The box's reached 3.5% in tests with Cs, at 3 eV. VASP's error is given as a percentage only where the all-electron repulsion is over 3 eV. A null is a run that didn't converge or finish, as VASP's may not where its spheres overlap far.", "values": [{"distance_Å": 0.6, "all_electrons_eV": 241.0, "VASP_eV": {"Be and Ag at 400 eV": 125.9, "Be_sv and Ag_pv at 400 eV": 317.9, "Be_sv_GW and Ag_sv_GW at 900 eV": 307.0}, "error_in_%": {"Be and Ag at 400 eV": -47.8, "Be_sv and Ag_pv at 400 eV": 31.9, "Be_sv_GW and Ag_sv_GW at 900 eV": 27.4}}, {"distance_Å": 0.7, "all_electrons_eV": 146.9, "VASP_eV": {"Be and Ag at 400 eV": 81.62, "Be_sv and Ag_pv at 400 eV": 183.9, "Be_sv_GW and Ag_sv_GW at 900 eV": 168.6}, "error_in_%": {"Be and Ag at 400 eV": -44.4, "Be_sv and Ag_pv at 400 eV": 25.2, "Be_sv_GW and Ag_sv_GW at 900 eV": 14.8}}, {"distance_Å": 0.8, "all_electrons_eV": 88.86, "VASP_eV": {"Be and Ag at 400 eV": 54.95, "Be_sv and Ag_pv at 400 eV": 101.1, "Be_sv_GW and Ag_sv_GW at 900 eV": 96.42}, "error_in_%": {"Be and Ag at 400 eV": -38.2, "Be_sv and Ag_pv at 400 eV": 13.8, "Be_sv_GW and Ag_sv_GW at 900 eV": 8.5}}, {"distance_Å": 0.9, "all_electrons_eV": 53.54, "VASP_eV": {"Be and Ag at 400 eV": 37.66, "Be_sv and Ag_pv at 400 eV": 55.85, "Be_sv_GW and Ag_sv_GW at 900 eV": 57.18}, "error_in_%": {"Be and Ag at 400 eV": -29.7, "Be_sv and Ag_pv at 400 eV": 4.3, "Be_sv_GW and Ag_sv_GW at 900 eV": 6.8}}, {"distance_Å": 1.0, "all_electrons_eV": 32.67, "VASP_eV": {"Be and Ag at 400 eV": 25.92, "Be_sv and Ag_pv at 400 eV": 32.38, "Be_sv_GW and Ag_sv_GW at 900 eV": 34.52}, "error_in_%": {"Be and Ag at 400 eV": -20.6, "Be_sv and Ag_pv at 400 eV": -0.9, "Be_sv_GW and Ag_sv_GW at 900 eV": 5.7}}, {"distance_Å": 1.1, "all_electrons_eV": 20.18, "VASP_eV": {"Be and Ag at 400 eV": 17.77, "Be_sv and Ag_pv at 400 eV": 20.02, "Be_sv_GW and Ag_sv_GW at 900 eV": 21.02}, "error_in_%": {"Be and Ag at 400 eV": -12.0, "Be_sv and Ag_pv at 400 eV": -0.8, "Be_sv_GW and Ag_sv_GW at 900 eV": 4.1}}, {"distance_Å": 1.2, "all_electrons_eV": 12.5, "VASP_eV": {"Be and Ag at 400 eV": 11.91, "Be_sv and Ag_pv at 400 eV": 12.86, "Be_sv_GW and Ag_sv_GW at 900 eV": 12.89}, "error_in_%": {"Be and Ag at 400 eV": -4.7, "Be_sv and Ag_pv at 400 eV": 2.9, "Be_sv_GW and Ag_sv_GW at 900 eV": 3.1}}, {"distance_Å": 1.3, "all_electrons_eV": 7.613, "VASP_eV": {"Be and Ag at 400 eV": 7.648, "Be_sv and Ag_pv at 400 eV": 8.136, "Be_sv_GW and Ag_sv_GW at 900 eV": 7.822}, "error_in_%": {"Be and Ag at 400 eV": 0.5, "Be_sv and Ag_pv at 400 eV": 6.9, "Be_sv_GW and Ag_sv_GW at 900 eV": 2.7}}, {"distance_Å": 1.4, "all_electrons_eV": 4.422, "VASP_eV": {"Be and Ag at 400 eV": 4.569, "Be_sv and Ag_pv at 400 eV": 4.816, "Be_sv_GW and Ag_sv_GW at 900 eV": 4.54}, "error_in_%": {"Be and Ag at 400 eV": 3.3, "Be_sv and Ag_pv at 400 eV": 8.9, "Be_sv_GW and Ag_sv_GW at 900 eV": 2.7}}, {"distance_Å": 1.5, "all_electrons_eV": 2.302, "VASP_eV": {"Be and Ag at 400 eV": 2.408, "Be_sv and Ag_pv at 400 eV": 2.508, "Be_sv_GW and Ag_sv_GW at 900 eV": 2.366}}, {"distance_Å": 1.6, "all_electrons_eV": 0.886, "VASP_eV": {"Be and Ag at 400 eV": 0.935, "Be_sv and Ag_pv at 400 eV": 0.982, "Be_sv_GW and Ag_sv_GW at 900 eV": 0.92}}, {"distance_Å": 1.8, "all_electrons_eV": -0.658, "VASP_eV": {"Be and Ag at 400 eV": -0.661, "Be_sv and Ag_pv at 400 eV": -0.648, "Be_sv_GW and Ag_sv_GW at 900 eV": -0.645}}]}, "run_times": ["a free atom's levels in PySCF, in r²SCAN and then Hartree–Fock, to choose its frozen core, 2 runs (1 atoms): 2 to 4 s each on 16 vCPUs (AMD EPYC).", "all-electron runs of a free atom in PySCF: a search of its configurations in r²SCAN, and then LDA, PBE0, ωB97M-V, Hartree–Fock, MP2 and CCSD(T), 2 runs (1 atoms): 8 to 162 s each on 16 vCPUs (AMD EPYC).", "all-electron runs of the pair at each distance in PySCF: a search of its configurations in r²SCAN, and then LDA, PBE0, ωB97M-V, Hartree–Fock, MP2 and CCSD(T) (2 atoms): 1,401 s on 32 vCPUs (AMD EPYC).", "a search of the pair's configurations, in all-electron Hartree–Fock in PySCF (2 atoms): 158 s on 16 vCPUs (AMD EPYC).", "all-electron runs of a free atom in PySCF, from each high-spin filling of its s and d orbitals: r²SCAN, LDA, PBE0, ωB97M-V, Hartree–Fock, MP2 and CCSD(T) (1 atoms): 77 s on 16 vCPUs (AMD EPYC).", "all-electron r²SCAN single points without spin in PySCF, of the pair and its atoms (2 atoms): 68 s on 16 vCPUs (AMD EPYC)."]}